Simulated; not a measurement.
{"formula": "Sr3Bi2F", "space_group": "Pnma", "property": "relaxed structure and formation energy", "method": {"name": "r²SCAN+rVV10", "program": "dft"}, "notes": ["A learned potential took the relaxation's first steps, and DFT finished it. No distortion of lower symmetry was looked for, except any that an order of spins or orbitals brings, so the crystal may be unstable against one.", "The values with spin–orbit coupling rest on a further run, with no atom moved. All the others leave it out.", "The hull is built from a list of measured and predicted phases of these elements, in the same method. Most of those were relaxed by a learned potential and then loosely by DFT, which in a few left the potential's cell as it was.", "Without spin–orbit coupling, which lowers free atoms of Tl, Pb, Bi and Po, the cohesive energy is too high.", "The states at the Fermi level are averaged over about 0.1 eV.", "A label such as Sr1 counts that element's sites, in the structure's order.", "The formation energy is relative to fcc Sr (ferromagnetic in r²SCAN+rVV10, unlike the real metal; the moments lower that metal by about 8 meV per Sr atom), rhombohedral Bi and F₂ molecules.", "Our list of phases has no other structure of this formula, so none was compared."], "values": {"formation_energy_eV_per_atom": -1.852, "energy_above_hull_meV_per_atom": 47, "cohesive_energy_eV_per_atom": 3.82, "band_gap_eV": 0.0, "states_at_fermi_level_per_eV_per_atom": 0.21, "unenhanced_sommerfeld_coefficient_mJ_per_K2_per_mol_of_atoms": 0.49, "density_g_per_cm3": 5.95, "volume_Å3_per_atom": 32.53, "magnetic_order": "none", "formation_energy_with_spin_orbit_eV_per_atom": -1.855, "band_gap_with_spin_orbit_eV": 0.0, "states_at_fermi_level_with_spin_orbit_per_eV_per_atom": 0.25, "dimensions_of_bonding": 3, "is_polar": false, "nearest_neighbours_Å": {"Sr–F": 2.48, "Sr–Bi": 3.31}, "neighbours": {"Sr1": "2 F at 2.48 Å (117° apart) and 4 Bi (1 at 3.45, 2 at 3.57 and 1 at 3.58 Å)", "Sr2": "1 F at 2.54 Å and 5 Bi (2 at 3.40, 2 at 3.42 and 1 at 3.73 Å)", "Sr3": "1 F at 2.62 Å and 5 Bi (2 at 3.31, 2 at 3.32 and 1 at 3.49 Å)", "Bi1": "7 Sr at 3.42 to 3.73 Å", "Bi2": "7 Sr at 3.31 to 3.45 Å", "F": "4 Sr (2 at 2.48, 1 at 2.54 and 1 at 2.62 Å) [FSr₄ tetrahedron, angles 104 to 117°]"}, "lowest_mixture_of_other_formulas": [{"formula": "Sr4Bi3", "space_group": "Pbam", "share_of_atoms": 0.542, "formation_energy_eV_per_atom": -1.121, "structure_is_by_analogy": true}, {"formula": "Sr3BiF4", "space_group": "P4/mmm", "share_of_atoms": 0.333, "formation_energy_eV_per_atom": -3.48, "structure_is_from": "our own calculations"}, {"formula": "Sr11Bi10", "space_group": "I4/mmm", "share_of_atoms": 0.125, "formation_energy_eV_per_atom": -1.06, "structure_is_from": "the Materials Project"}], "energy_above_that_mixture_meV_per_atom": 47}, "structure": {"cell": {"a": 9.782, "b": 4.237, "c": 18.837}, "sites": [["Sr", "4c", 0.0228, 0.25, 0.1049], ["Sr", "4c", 0.1225, 0.25, 0.5802], ["Sr", "4c", 0.3127, 0.25, 0.7726], ["Bi", "4c", 0.2473, 0.25, 0.9546], ["Bi", "4c", 0.4259, 0.25, 0.219], ["F", "4c", 0.3589, 0.25, 0.6356]], "relaxed_in": "r²SCAN+rVV10", "before_relaxation": {"source": "a calculated one from the Alexandria database", "space_group": "Pnma", "cell": {"a": 9.908, "b": 4.294, "c": 19.102}, "sites": [["Sr", "4c", 0.0237, 0.25, 0.1056], ["Sr", "4c", 0.1206, 0.25, 0.5818], ["Sr", "4c", 0.311, 0.25, 0.772], ["Bi", "4c", 0.2489, 0.25, 0.9545], ["Bi", "4c", 0.4282, 0.25, 0.2191], ["F", "4c", 0.3587, 0.25, 0.6343]]}}, "notes_on_the_results": {"notes": ["The Sr₄Bi₃ in the mixture lies 22 meV per atom below a measured form, which is in space group I-43d (COD 4344124).", "No lower state came from starting with parallel or opposed spins. The first, coarse run had moments, which died in the relaxation."], "on_the_method": {"known_error": "On compounds with a large volume per atom in our tests, it missed measured formation enthalpies by 0.06 eV per atom and volumes by 1.7% on average. Its competing phases and elements may have used any of our builds. Put on one zero, their energies agreed within 0.13 meV per atom in nine of ten, but about one magnetic run in fifty ended in another state."}}, "run_times": {"relaxation_and_ground_state": ["The learned potential PET-MAD, first guess at the structure, which DFT may not use (24 atoms): 11 s on 4 vCPUs (AMD EPYC).", "r²SCAN+rVV10 single point (24 atoms, 12 k-points, spin-polarised): 63 s on 4 vCPUs (Intel Xeon).", "r²SCAN+rVV10 single point, 10 runs: from 15 s (24 atoms, 48 k-points, light settings) to 87 s (48 atoms, 24 k-points, spin-polarised, light settings) on 16 vCPUs, summing to 5.7 min.", "r²SCAN+rVV10 relaxation, 2 runs (24 atoms, 60 k-points, spin-polarised, 4 steps): 53 s to 2.3 min each on 16 vCPUs (Intel Xeon).", "r²SCAN+rVV10 single point with band energies (24 atoms, 72 k-points, bands at 84 k-points): 66 s on 16 vCPUs (Intel Xeon).", "r²SCAN+rVV10 single point with density of states (24 atoms, 30 k-points, 240-point k-mesh for the density of states): 40 s on 16 vCPUs (Intel Xeon).", "r²SCAN+rVV10+SOC single point with density of states (24 atoms, 30 k-points, 240-point k-mesh for the density of states): 77 s on 16 vCPUs (AMD EPYC).", "Together these used 3.3 vCPU-hours."]}}